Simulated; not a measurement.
{"formula": "Ru2AlGe", "space_group": "Fm-3m", "property": "Bader charges", "method": {"name": "r²SCAN, with Bader's analysis of the density", "program": "our DFT code", "known_error": "In our tests on over 100 crystals, our DFT code's and VASP's mean charges of an element differed by 0.01 e in the median, and by about 0.3 e at most, in perchlorates, where our DFT code's match a calculation with all the electrons."}, "notes": ["A Bader charge is not an oxidation state: in a salt it's usually smaller, and in an alloy it also counts how the atoms share the space.", "Our own script averages the atoms' charges, and gives any maximum of the density on a bond between two like atoms of a non-metal or metalloid to those atoms.", "Electrons between the atoms, as in an electride, count as an atom's unless the density has a maximum there."], "values": {"mean_charges_e": {"Ru": -1.22, "Al": 2.11, "Ge": 0.33}, "mean_basin_volumes_Å3": {"Ru": 18.1, "Al": 4.8, "Ge": 12.2}}, "structure": {"cell": {"a": 5.966}, "sites": [["Ru", "8c", 0.25, 0.25, 0.25], ["Al", "4a", 0, 0, 0], ["Ge", "4b", 0.5, 0.5, 0.5]], "relaxed_in": "r²SCAN", "starting_structure": "a calculated one from the Materials Project"}, "ground_state": {"method": "r²SCAN", "program": "our DFT code", "energy_above_hull_meV_per_atom": 9, "magnetic_order": "none"}, "run_times": {"this_property": ["Our DFT code, r²SCAN single point with Bader charges (4 atoms, 16×16×16 k-mesh): 7 s on 4 vCPUs (AMD EPYC)."]}}